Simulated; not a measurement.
{"formula": "Mg2Ir5ZnSi2", "space_group": "P4/mbm", "property": "relaxed structure and formation energy", "method": {"name": "r²SCAN", "program": "our DFT code", "known_error": "On alloys and other crystals with few anions or none in our tests, it missed measured formation enthalpies by 0.05 eV per atom and volumes by 1.5% on average. Its competing phases and elements may have used any of our builds. Put on one zero, their energies agreed within 0.13 meV per atom in nine of ten, but about one magnetic run in fifty ended in another state."}, "notes": ["A learned potential took the relaxation's first steps, and DFT finished it. No distortion of lower symmetry was looked for, except any that an order of spins or orbitals brings, so the crystal may be unstable against one.", "The values with spin–orbit coupling rest on a further run, with no atom moved. All the others leave it out. In our tests on six compounds, our DFT code and VASP differed by 0.01 eV per atom on average in the coupling's effect on the formation energy.", "The hull is built from a list of measured and predicted phases of these elements, in the same method. Most of those were relaxed by a learned potential and then loosely by DFT, which in a few left the potential's cell as it was.", "In our tests the cohesive energies of 22 transition metals missed by 0.4 eV per atom on average, and a compound carries its elements' errors in proportion.", "The states at the Fermi level are averaged over about 0.1 eV.", "A label such as Ir1 counts that element's sites, in the structure's order.", "The formation energy is relative to hcp Mg, fcc Ir, hcp Zn and diamond Si.", "Our list of phases has no other structure of this formula, so none was compared."], "structure": {"cell": {"a": 9.582, "c": 3.194}, "sites": [["Mg", "4g", 0.1713, 0.6713, 0], ["Ir", "2c", 0, 0.5, 0.5], ["Ir", "8j", 0.0708, 0.2029, 0.5], ["Zn", "2a", 0, 0, 0], ["Si", "4g", 0.3688, 0.8688, 0]], "relaxed_in": "r²SCAN", "before_relaxation": {"source": "a calculated one from the Alexandria database", "space_group": "P4/mbm", "cell": {"a": 9.703, "c": 3.2}, "sites": [["Mg", "4g", 0.1716, 0.6716, 0], ["Ir", "2c", 0, 0.5, 0.5], ["Ir", "8j", 0.0706, 0.2025, 0.5], ["Zn", "2a", 0, 0, 0], ["Si", "4g", 0.3688, 0.8688, 0]]}}, "values": {"formation_energy_eV_per_atom": -0.548, "energy_above_hull_meV_per_atom": 39, "cohesive_energy_eV_per_atom": 5.53, "band_gap_eV": 0.0, "states_at_fermi_level_per_eV_per_atom": 0.27, "unenhanced_sommerfeld_coefficient_mJ_per_K2_per_mol_of_atoms": 0.63, "density_g_per_cm3": 12.81, "volume_Å3_per_atom": 14.66, "magnetic_order": "none", "formation_energy_with_spin_orbit_eV_per_atom": -0.519, "band_gap_with_spin_orbit_eV": 0.0, "states_at_fermi_level_with_spin_orbit_per_eV_per_atom": 0.28, "dimensions_of_bonding": 3, "is_polar": false, "nearest_neighbours_Å": {"Ir–Si": 2.33, "Ir–Zn": 2.61, "Mg–Si": 2.68}, "neighbours": {"Mg": "3 Si (1 at 2.68 and 2 at 2.92 Å), 10 Ir (2 at 2.82, 4 at 2.96 and 4 at 3.06 Å) and 2 Mg at 3.19 Å", "Ir1": "4 Si at 2.39 Å, 4 Mg at 2.82 Å and 4 Ir at 2.93 Å", "Ir2": "2 Si at 2.33 Å (87° apart), 2 Zn at 2.61 Å, 4 Ir (2 at 2.91, 1 at 2.93 and 1 at 3.07 Å) and 4 Mg (2 at 2.96 and 2 at 3.06 Å)", "Zn": "8 Ir at 2.61 Å [cube]", "Si": "6 Ir (4 at 2.33 and 2 at 2.39 Å) and 3 Mg (1 at 2.68 and 2 at 2.92 Å)"}, "shortest_distances_of_other_pairs_Å": {"Zn–Zn": 3.19, "Si–Si": 3.19, "Mg–Zn": 3.55, "Zn–Si": 3.75}, "lowest_mixture_of_other_formulas": [{"formula": "Mg2Ir3Si", "space_group": "Cmmm", "share_of_atoms": 0.405, "formation_energy_eV_per_atom": -0.611, "structure_is_by_analogy": true}, {"formula": "MgIr4Si2", "space_group": "Pnma", "share_of_atoms": 0.389, "formation_energy_eV_per_atom": -0.646, "structure_is_by_analogy": true}, {"formula": "Ir4Zn9", "space_group": "I4/mmm", "share_of_atoms": 0.144, "formation_energy_eV_per_atom": -0.305, "structure_is_from": "our own calculations"}, {"formula": "Mg4Ir13Si9", "space_group": "Pmmn", "share_of_atoms": 0.062, "formation_energy_eV_per_atom": -0.713, "structure_is_by_analogy": true}], "energy_above_that_mixture_meV_per_atom": 39}, "notes_on_the_results": {"notes": ["No lower state came from starting with parallel spins.", "Its electrons could fill whole bands, but these overlap the next by at least 1.53 eV."]}, "run_times": {"relaxation_and_ground_state": ["The learned potential PET-MAD, first guess at the structure, which DFT may not use (20 atoms): 15 s on 4 vCPUs (AMD EPYC).", "Our DFT code, r²SCAN single point, 4 runs (20 atoms): from 23 s (108 k-points, light settings) to 57 s (108 k-points, spin-polarised, light settings) on 4 vCPUs (Intel Xeon), summing to 2.7 min.", "Our DFT code, r²SCAN single point (20 atoms, 324 k-points): 18 s on 16 vCPUs (Intel Xeon).", "Our DFT code, r²SCAN relaxation, 2 runs (20 atoms): 22 s (126 k-points, 8 steps) and 27 s (324 k-points, 6 steps) on 16 vCPUs (Intel Xeon).", "Our DFT code, r²SCAN single point with band energies (20 atoms, 144 k-points, bands at 108 k-points): 22 s on 16 vCPUs (AMD EPYC).", "Our DFT code, r²SCAN single point with density of states (20 atoms, 81 k-points, 648-point k-mesh for the density of states): 29 s on 16 vCPUs (Intel Xeon).", "Our DFT code, r²SCAN+SOC single point with density of states (20 atoms, 81 k-points, 648-point k-mesh for the density of states): 64 s on 16 vCPUs (Intel Xeon).", "Together these used 60 vCPU-minutes."]}}